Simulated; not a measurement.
{"material": "amorphous SiO₂/largely crystalline HfO₂ with an oxide layer of 75% Ce and 25% Ta", "family": "dipole layers between amorphous silica and largely crystalline hafnia", "design": {"dopant": "Ce", "codopant": "Ta", "share": 25}, "added_cations_1e14_per_cm2": {"Ce": 5.44, "Ta": 1.81}, "method": "Learned potentials made this structure. NEP89 quenched the two films, and PET-MAD relaxed them, and then, with every mass set to 25 u, melted the middle of the stack at 5000 K, held it at 3200 K for 4.5 ps, cooled it to 1400 K in 9 ps and then to 100 K, and relaxed it. r²SCAN at 500 eV (PAW, Γ point, dipole correction) then relaxed it for up to 12 steps, towards 0.12 eV/Å. Atoms tagged 0 stayed where the potentials put them, and those tagged 2 moved as one body. The undoped stacks' and crystalline oxides' values were calculated beforehand in the DFT code, with the same PAW files. A threshold shift is the vacuum step of a blank, which is the same stack with a layer of HfO₂, less this stack's.", "check_against_measurements": "This method missed its check: for six elements, differences between mean shifts were 0.32 V off, where 0.25 was allowed and predicting no change gives 0.44. That supports a large change's direction, and not its size. The other quantities are unchecked. No measured shift was compared for Ce.", "limits": "There is no silicon channel, gate metal or fixed charge, and the layer was put at the interface by hand. The potentials have no explicit long-range electrostatics. PET-MAD's energies favour large dipoles more than r²SCAN's do, so it probably exaggerates differences between layers. The slab's free faces can set its gap. The melt's height is fixed by an assumed volume for each oxide, which the added thickness mostly repeats.", "note": "This is one small glass. Its step scatters from glass to glass by 0.6 to 1.2 V, depending on the layer, so only the mean of many is a prediction. A state's shares are as the DFT code divides it among the atoms, and another division would give other shares.", "zero_of_the_shifts": "The blank only adds HfO₂ to HfO₂, which should shift nothing, yet its vacuum step lies 0.26 ± 0.05 V from that of the stack with no layer, for an unknown cause. So the zero of these shifts is unsure by about that much, and those from the blank were mostly more negative than the measured ones.", "threshold_shift_of_all_cells_V": {"mean": -0.373, "standard_error": 0.055, "cells": 120, "mean_from_the_stack_with_no_layer": -0.098}, "r2SCAN": {"vacuum_step_hafnia_less_silica_eV": -1.293, "slab_gap_eV": 0.982, "highest_filled_state_shares": {"O": 0.72, "Si": 0.01, "Hf": 0.0, "Ta": 0.0, "Ce": 0.27}, "lowest_empty_state_shares": {"O": 0.04, "Si": 0.0, "Hf": 0.0, "Ta": 0.0, "Ce": 0.96}, "threshold_shift_V": -0.315, "largest_force_left_eV_per_angstrom": 0.081, "dopants": {"Ce": {"effective_coordination_number": 4.95, "oxygen_bond_angstrom": 2.199, "share_of_its_oxygens_on_Si": 0.39, "share_of_its_oxygens_on_Hf": 0.5}, "Ta": {"effective_coordination_number": 4.93, "oxygen_bond_angstrom": 1.921, "share_of_its_oxygens_on_Si": 0.44, "share_of_its_oxygens_on_Hf": 0.22}}, "Si_O_Si_bridges": 40, "oxygens_on_one_Si": 16, "O_O_bonds": 0}, "structure_from_the_learned_potentials": {"cell_angstrom": [10.5, 10.5, 30.0], "elements": "O O O Si O Si O Si O O O Si Si O Si O Si O O Si O O O Si Si O O O Si Si O Si O Si O Si O Si O Si O O Si O Si O O O O Si O O O O O O O O O O Si O Si O Si O O O O O Si O Hf Hf O Hf O O O O O O Hf O Hf Hf O Hf O Hf O O O O O Hf Hf Hf O O Hf O Hf O O O O Hf Hf O O O Hf O O O Hf O O Hf O O O Hf O O O O O O Hf O Hf O O O Hf O O Hf O O Hf O O O Ta O O Ce Ta O O Ce O O O O O O O O Ce Ce Ce O Ce O O", "tags": "1110100110100011111010010000001110010101011001001011010100111100100011102221121221221211112211121112121211212121221211222122212121112122121212211111111111111111111111111", "positions_angstrom": [[2.294, 5.606, 9.955], [3.571, 9.112, 12.197], [4.554, 0.256, 10.028], [3.048, 6.274, 8.674], [5.994, 6.104, 10.221], [3.704, 4.766, 6.208], [3.866, 1.414, 7.719], [3.372, 10.198, 11.014], [0.545, 9.081, 12.216], [5.513, 8.206, 5.594], [6.532, 5.922, 15.678], [8.765, 9.824, 6.526], [5.03, 0.634, 8.536], [2.208, 0.648, 5.77], [9.906, 10.003, 11.534], [6.387, 8.214, 12.627], [5.701, 7.348, 9.227], [8.674, 8.895, 11.373], [8.412, 1.687, 10.068], [8.962, 6.721, 6.718], [9.233, 5.834, 15.54], [8.94, 5.704, 7.997], [10.147, 10.12, 5.682], [1.487, 0.744, 15.466], [7.987, 1.631, 8.513], [7.657, 6.452, 5.747], [0.04, 3.918, 9.155], [5.44, 9.821, 7.644], [5.764, 9.775, 6.037], [8.961, 4.293, 8.794], [2.799, 0.999, 11.841], [7.0, 9.033, 11.419], [2.374, 9.531, 9.954], [3.611, 1.467, 6.118], [2.461, 5.691, 5.606], [7.153, 5.411, 11.124], [8.666, 0.412, 7.716], [0.301, 6.356, 15.558], [1.766, 6.825, 7.852], [0.915, 9.354, 9.33], [6.324, 6.992, 7.791], [8.012, 4.46, 10.109], [3.063, 2.595, 11.774], [6.371, 1.542, 8.586], [6.106, 6.777, 6.186], [6.815, 0.136, 11.542], [8.414, 3.063, 7.864], [5.112, 5.533, 5.782], [0.309, 7.894, 9.754], [1.471, 6.856, 6.243], [6.405, 8.601, 9.956], [10.444, 10.436, 10.07], [4.819, 0.511, 5.442], [1.452, 0.511, 17.066], [8.879, 8.308, 7.123], [4.668, 2.858, 11.613], [3.632, 4.993, 7.829], [3.628, 3.132, 5.796], [5.388, 7.904, 17.149], [0.43, 4.924, 11.517], [7.928, 1.306, 11.558], [8.27, 6.309, 11.894], [1.202, 9.896, 6.188], [1.726, 8.403, 5.709], [5.871, 3.232, 12.639], [1.096, 9.805, 7.793], [4.09, 7.516, 8.872], [7.354, 10.024, 5.71], [6.301, 4.776, 12.373], [2.179, 3.094, 10.512], [1.222, 4.357, 10.226], [10.402, 6.494, 5.976], [4.168, 9.409, 24.124], [9.425, 9.404, 24.136], [5.315, 0.656, 24.558], [3.155, 9.34, 20.486], [4.208, 4.239, 20.722], [0.389, 2.404, 22.74], [9.571, 7.63, 20.483], [5.64, 5.908, 22.739], [5.311, 4.158, 24.553], [2.604, 3.414, 13.095], [4.164, 5.905, 24.124], [8.171, 2.404, 22.553], [8.42, 2.542, 20.364], [1.506, 0.656, 23.022], [7.016, 5.861, 18.857], [5.604, 4.201, 19.294], [5.404, 2.826, 14.131], [0.467, 7.563, 18.839], [0.392, 9.405, 22.741], [8.166, 5.907, 22.552], [1.725, 5.837, 18.916], [9.658, 5.833, 18.687], [1.744, 4.179, 20.917], [1.501, 7.654, 23.018], [8.397, 5.96, 20.428], [3.045, 2.422, 20.426], [7.053, 7.589, 20.885], [2.875, 0.66, 24.497], [4.749, 6.093, 16.471], [0.068, 7.65, 24.551], [3.076, 5.957, 20.417], [5.31, 7.656, 24.555], [4.45, 5.93, 18.665], [7.162, 0.726, 20.904], [8.129, 0.656, 24.515], [5.808, 7.681, 19.176], [4.165, 2.405, 24.126], [1.732, 0.505, 20.776], [2.914, 5.902, 22.535], [5.407, 0.831, 16.794], [1.502, 4.154, 23.019], [2.92, 9.416, 22.536], [6.993, 4.212, 20.895], [5.646, 9.409, 22.744], [0.737, 0.446, 18.945], [1.766, 7.649, 20.85], [2.871, 4.157, 24.492], [9.423, 2.401, 24.136], [0.386, 5.903, 22.736], [4.336, 7.604, 20.621], [8.126, 7.656, 24.509], [6.756, 4.156, 23.035], [0.068, 4.153, 24.554], [7.284, 2.511, 12.361], [2.918, 2.403, 22.535], [9.936, 9.373, 18.77], [2.872, 7.658, 24.487], [1.514, 2.442, 19.046], [8.555, 9.454, 20.349], [1.114, 4.929, 15.776], [9.42, 5.902, 24.135], [9.568, 0.886, 20.15], [8.125, 4.155, 24.509], [8.175, 9.413, 22.554], [0.457, 4.221, 19.256], [0.072, 0.653, 24.556], [2.003, 9.188, 18.787], [6.76, 0.657, 23.039], [6.998, 2.636, 18.911], [5.645, 2.406, 22.745], [6.755, 7.657, 23.036], [3.028, 0.146, 15.091], [1.183, 2.26, 15.084], [0.681, 10.106, 14.652], [5.513, 2.547, 16.017], [4.414, 2.515, 18.934], [9.288, 0.781, 12.29], [7.59, 7.2, 14.19], [2.422, 3.798, 14.952], [8.44, 8.674, 14.778], [4.551, 9.415, 18.945], [10.377, 6.938, 11.625], [3.684, 5.238, 15.036], [5.558, 4.157, 17.15], [0.558, 7.353, 16.812], [9.582, 4.204, 20.756], [4.215, 0.677, 20.711], [7.128, 9.323, 18.988], [9.43, 3.195, 18.362], [0.683, 6.967, 14.063], [3.722, 9.477, 16.851], [5.801, 0.755, 19.164], [8.16, 4.517, 16.998], [3.348, 7.884, 15.595], [2.158, 8.834, 13.826], [3.555, 2.826, 16.08], [7.408, 2.841, 15.966]]}, "structure_after_r2SCAN": {"cell_angstrom": [10.5, 10.5, 30.0], "elements": "O O O Si O Si O Si O O O Si Si O Si O Si O O Si O O O Si Si O O O Si Si O Si O Si O Si O Si O Si O O Si O Si O O O O Si O O O O O O O O O O Si O Si O Si O O O O O Si O Hf Hf O Hf O O O O O O Hf O Hf Hf O Hf O Hf O O O O O Hf Hf Hf O O Hf O Hf O O O O Hf Hf O O O Hf O O O Hf O O Hf O O O Hf O O O O O O Hf O Hf O O O Hf O O Hf O O Hf O O O Ta O O Ce Ta O O Ce O O O O O O O O Ce Ce Ce O Ce O O", "tags": "1110100110100011111010010000001110010101011001001011010100111100100011102221121221221211112211121112121211212121221211222122212121112122121212211111111111111111111111111", "positions_angstrom": [[2.279, 5.629, 9.959], [3.589, 9.182, 12.199], [4.563, 0.285, 10.034], [3.048, 6.274, 8.674], [6.02, 6.152, 10.22], [3.704, 4.766, 6.208], [3.866, 1.414, 7.719], [3.376, 10.276, 11.026], [0.554, 9.125, 12.224], [5.513, 8.206, 5.594], [6.617, 6.202, 15.635], [8.765, 9.824, 6.526], [5.03, 0.634, 8.536], [2.208, 0.648, 5.77], [9.91, 10.037, 11.538], [6.394, 8.265, 12.57], [5.704, 7.378, 9.215], [8.69, 8.922, 11.352], [8.432, 1.716, 10.061], [8.962, 6.721, 6.718], [9.329, 6.05, 15.519], [8.94, 5.704, 7.997], [10.147, 10.12, 5.682], [1.592, 0.96, 15.37], [7.987, 1.631, 8.513], [7.657, 6.452, 5.747], [0.04, 3.918, 9.155], [5.44, 9.821, 7.644], [5.764, 9.775, 6.037], [8.961, 4.293, 8.794], [2.829, 1.08, 11.866], [7.014, 9.079, 11.366], [2.374, 9.6, 9.977], [3.611, 1.467, 6.118], [2.461, 5.691, 5.606], [7.186, 5.46, 11.106], [8.666, 0.412, 7.716], [0.4, 6.534, 15.532], [1.766, 6.825, 7.852], [0.926, 9.403, 9.336], [6.324, 6.992, 7.791], [8.02, 4.477, 10.109], [3.108, 2.677, 11.759], [6.371, 1.542, 8.586], [6.106, 6.777, 6.186], [6.835, 0.179, 11.504], [8.414, 3.063, 7.864], [5.112, 5.533, 5.782], [0.339, 7.933, 9.752], [1.471, 6.856, 6.243], [6.43, 8.645, 9.904], [10.447, 10.472, 10.076], [4.819, 0.511, 5.442], [1.581, 0.791, 16.975], [8.879, 8.308, 7.123], [4.716, 2.893, 11.551], [3.632, 4.993, 7.829], [3.628, 3.132, 5.796], [5.525, 8.22, 17.068], [0.414, 4.948, 11.507], [7.948, 1.345, 11.552], [8.32, 6.359, 11.846], [1.202, 9.896, 6.188], [1.726, 8.403, 5.709], [5.899, 3.288, 12.589], [1.096, 9.805, 7.793], [4.09, 7.516, 8.872], [7.354, 10.024, 5.71], [6.34, 4.824, 12.346], [2.195, 3.126, 10.5], [1.216, 4.371, 10.221], [10.402, 6.494, 5.976], [4.33, 9.746, 24.031], [9.587, 9.742, 24.043], [5.477, 0.993, 24.465], [3.304, 9.66, 20.396], [4.35, 4.569, 20.648], [0.551, 2.741, 22.646], [9.723, 7.956, 20.387], [5.803, 6.245, 22.646], [5.473, 4.496, 24.46], [2.716, 3.593, 13.037], [4.326, 6.243, 24.03], [8.333, 2.742, 22.46], [8.562, 2.876, 20.272], [1.668, 0.993, 22.928], [7.141, 6.171, 18.769], [5.725, 4.525, 19.221], [5.398, 2.945, 14.088], [0.593, 7.883, 18.742], [0.554, 9.743, 22.648], [8.328, 6.245, 22.459], [1.862, 6.175, 18.824], [9.791, 6.157, 18.598], [1.886, 4.517, 20.806], [1.663, 7.992, 22.924], [8.543, 6.283, 20.337], [3.181, 2.75, 20.334], [7.213, 7.922, 20.787], [3.037, 0.998, 24.404], [4.829, 6.397, 16.398], [0.23, 7.988, 24.458], [3.217, 6.288, 20.329], [5.473, 7.994, 24.461], [4.572, 6.258, 18.586], [7.322, 1.06, 20.809], [8.291, 0.994, 24.421], [5.957, 8.009, 19.097], [4.328, 2.743, 24.033], [1.88, 0.828, 20.674], [3.076, 6.24, 22.441], [5.48, 1.103, 16.741], [1.664, 4.491, 22.926], [3.082, 9.754, 22.443], [7.142, 4.544, 20.801], [5.808, 9.746, 22.651], [0.876, 0.769, 18.862], [1.919, 7.985, 20.754], [3.034, 4.495, 24.399], [9.585, 2.739, 24.043], [0.548, 6.24, 22.643], [4.493, 7.928, 20.54], [8.288, 7.994, 24.416], [6.918, 4.494, 22.942], [0.23, 4.49, 24.46], [7.304, 2.54, 12.366], [3.081, 2.741, 22.442], [10.081, 9.697, 18.677], [3.034, 7.995, 24.393], [1.641, 2.762, 18.952], [8.702, 9.782, 20.261], [1.2, 5.111, 15.82], [9.582, 6.24, 24.042], [9.712, 1.216, 20.051], [8.287, 4.493, 24.416], [8.337, 9.751, 22.46], [0.605, 4.552, 19.148], [0.234, 0.99, 24.463], [2.159, 9.499, 18.681], [6.923, 0.995, 22.945], [7.132, 2.983, 18.812], [5.807, 2.744, 22.652], [6.918, 7.994, 22.943], [3.118, 0.329, 14.998], [1.269, 2.459, 14.945], [0.756, 10.305, 14.613], [5.554, 2.819, 15.974], [4.543, 2.834, 18.857], [9.296, 0.811, 12.298], [7.717, 7.399, 14.122], [2.498, 4.021, 14.898], [8.606, 8.9, 14.582], [4.699, 9.736, 18.86], [10.417, 6.978, 11.607], [3.774, 5.44, 14.985], [5.611, 4.445, 17.079], [0.689, 7.623, 16.697], [9.737, 4.528, 20.658], [4.363, 1.004, 20.621], [7.276, 9.648, 18.903], [9.544, 3.52, 18.276], [0.791, 7.043, 14.004], [3.84, 9.744, 16.786], [5.946, 1.071, 19.093], [8.214, 4.778, 16.943], [3.467, 8.068, 15.605], [2.18, 8.955, 13.828], [3.585, 3.053, 16.058], [7.442, 3.137, 15.871]]}, "run_times": ["melt and quench of 2 cells with the learned potential PET-MAD, 64 runs (169 atoms): 2,068 to 5,326 s each on 4 vCPUs (AMD EPYC, Intel Xeon).", "r²SCAN relaxation, 127 runs (169 atoms): 461 to 5,617 s each on 16 vCPUs (AMD EPYC, Intel Xeon).", "HSE06 single point, 4 runs (169 atoms): 771 to 1,297 s each on 16 vCPUs (AMD EPYC, Intel Xeon)."]}